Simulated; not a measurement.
{"property": "capture of carriers at a defect's level", "host": "β-Si₃N₄", "formula": "Si3N4", "space_group": "P6_3/m", "defect": "C on a site of N next to O on a site of N", "symbol": "C_N–O_N", "level": "(+1/0)", "lies_on": "site 1 of N's 2 kinds (3 Si at a mean 1.73 Å in the crystal) and site 2 of N's 2 kinds (3 Si at a mean 1.74 Å in the crystal)", "series": ["Capture at the levels of C_N–O_N in β-Si₃N₄", "Capture at the (+1/0) level of C_N in β-Si₃N₄, alone and with a neighbouring defect", "Capture at the (+1/0) level of O_N in β-Si₃N₄, alone and with a neighbouring defect"], "method": "Every value is calculated by DFT, and not measured, in our plane-wave PAW DFT code. Each is under its method's name: the screened hybrid HSE06; DD-r²SCAN, which is r²SCAN with a share of 1/ε∞ = 0.248 of unscreened exact exchange; the middle-range hybrid HISS; or plain r²SCAN, whose gap is too narrow. The cell has 168 sites, on r²SCAN's lattice, with one mean-value k-point and smooth cutoffs centred on 510 eV (HSE06 and HISS) and 540 eV (DD-r²SCAN and r²SCAN). Each charge's start came from a search of many sites, shapes and spins in r²SCAN and HSE06, on an earlier build. HSE06 relaxed those starts. To find two states that a downhill path joins, one charge's structure is then given the other charge and relaxed. Each method relaxed both states at those spins, and followed each along the line through the minima, with closed shells kept unpolarised. Lower electronic states were searched for at both minima's structures, and not at the other points. The points take a looser SCF tolerance than the default, which moved a test's energy by under 0.2 meV. Where the carrier leaves its orbital on the defect, the difference of the two curves is extended as a straight line. Levels have Kumagai and Oba's correction (Phys. Rev. B 89, 195205), and count from that method's own band edges. The ions beyond the cell are added, as a second vibration that a point charge displaces, to the relaxation energies, Huang–Rhys factors, light, barriers and cross-sections. Cross-sections follow Alkauskas, Yan and Van de Walle (Phys. Rev. B 90, 075202), on each method's anharmonic curves. All take HSE06's electron–phonon coupling with the bands within 26 meV of the edge, uncorrected for the cell's charge, and a point charge's Sommerfeld factor at HSE06's harmonic mean mass. That analysis is by our own code. There is no spin–orbit coupling, dispersion term, vibrational entropy or narrowing of the gap by vibrations.", "lab_check": {"result": "This kind missed most of the marks that were set before it was compared with measurements. Only its levels passed. The figures are HSE06's, mostly for Si, Ge and GaN, and no gate oxide or silicon nitride was checked.", "levels": "Passed in HSE06 and DD-r²SCAN, and missed in the other two. 55 of 57 were found, and missed by 0.13 eV on average (10% of the gap), and by up to 0.67. DD-r²SCAN's missed by 0.13, HISS's by 0.18 and r²SCAN's by 0.28. Differences within a host missed by 0.14 eV, which is 90% of their mean size, though those over 0.2 eV had the right sign in 93% of pairs. The only three in oxides (Ga₂O₃ and ZnO) were all about 0.4 eV too shallow (34 to 71% of their depth). HSE06's gaps of GaN and AlN are 8% too narrow, and the other hybrids' 5 to 16% too wide. Oxides' gaps may be further off.", "relaxation_energies": "Missed. 20 were too large by 0.17 eV on average (53% of the measured mean), as an offset and not a factor, and the other hybrids' were larger still. In GaN about 0.07 eV of that comes from how the measured ones are defined. Changes within a host were good to 28%, and those over 0.1 eV had the right sign in 96% of pairs. Ten phonon energies were 37% too low, largely as they leave out the ions beyond the cell.", "light": "Missed. All 16 energies were too low, by 0.45 eV on average (17%; DD-r²SCAN's missed by 12% and HISS's by 11%) and by up to 1.3 in ZnO, though changes over 0.2 eV within a host all had the right sign. Ten widths in GaN were within 11% on average, but their order was unreliable.", "cross_sections": "Missed badly. 30 of 44 got a value. The 16 that release under three times their relaxation energy were off by a median factor of 10, and by up to 10⁵. The other 14 were off by a median factor of about 6,000, and by up to 10¹⁰ or more, nearly all too low, as were all 7 at attractive centres.", "barriers": "Missed. The cross-sections' own had a value for only 11, which missed by 0.02 eV on average, or as much as their size. Of the 16 classical barriers on the curves, 8 were under 0.1 eV, and the rest were 0.12 to 2.3 eV. So a high barrier or a small cross-section here doesn't show that the real capture is slow."}, "known_error": "A random sample, of 69 levels of 25 defects, was repeated in HSE06 in a cell about twice as large, at one k-point. In gaps over 2 eV the levels moved by 0.3% of the gap on average, the relaxation energies by 1.5% of their mean and the barriers by 5% of theirs. In narrower gaps those were 1.3%, 7% and 27%, the last mostly in a few cases. Cross-sections typically moved under twofold, but at worst by over 10⁵ (in Ge). By the later, fuller set of those repeats, about one in nine distances between the minima, and one in seven Huang–Rhys factors, moved by 10% or more. Searching 26 crossings in all coordinates changed their barriers by about 20% of their mean, and lowered 5 by over 0.1 eV. In a small cell, VASP's HSE06 repeated 172 sums of the two relaxation energies to 0.3% of their mean in the wider gaps, and to 0.5% in the narrower. In one more it ended in another electronic state, and was 55% higher. A barrier that rests on an extended curve is rough. Searching 61 defects again, with three times the random moves, found a lower state at 7 of their 183 stable charges (4%).", "definitions": "Q is the mass-weighted distance along the straight line from the higher charge's minimum (x = 0) to the lower's (x = 1). A charge's relaxation energy is its energy at the other's structure above its own minimum. Its phonon energy is from the cell's curvature along Q about that minimum, and its Huang–Rhys factor counts the phonons in its relaxation. A barrier on the curves is the least classical energy at which the two states meet, with the carrier at its band's edge. Tunnelling or a crossing off the line can make a real activation energy far lower, and a repulsive centre's field adds to it. Marcus's is (released − λ)²/4λ, for the mean relaxation energy λ, where the two are within twofold. A capture is inverted if it releases more than the final charge's relaxation energy. Light's energies are vertical ones, between the level and that band's edge. They're given where they lie in the gap and both charges keep the carrier on the defect, and don't show that it glows. A width is at half height, for a Gaussian. It takes one vibration along the line for all those in the cell, and so is narrower than they would give wherever soft and stiff ones both take part. A cross-section is for direct capture by many phonons alone, into one final structure, and is the coefficient over √(3kT/m), with the density-of-states mass. It leaves out capture through excited or hydrogen-like states, other vibrations, Auger capture and light, so a real one can be far larger. The carrier is taken to be in its band, though many oxides trap holes by themselves. A host's atom between the sites, with an empty site beside it, has sometimes just swung aside by about 1 Å, with its bonds whole. A small v is a vacancy.", "notes_with_values_in_HSE06_unless_they_name_another_method": ["Some of these results are doubtful; see the notes after them."], "band_gap_eV": {"HSE06": 5.77, "DD-r²SCAN": 6.95, "HISS": 6.62, "r²SCAN": 4.99}, "level_above_valence_band_eV": {"HSE06": 1.21, "DD-r²SCAN": 1.84, "HISS": 1.77, "r²SCAN": 0.68}, "distance_between_the_minima_u½Å": {"HSE06": 1.01, "DD-r²SCAN": 1.01, "HISS": 1.01, "r²SCAN": 0.97}, "longest_move_of_an_atom_Å": {"HSE06": 0.11, "DD-r²SCAN": 0.11, "HISS": 0.11, "r²SCAN": 0.1}, "part_of_each_relaxation_energy_from_ions_beyond_the_cell_eV": 0.21, "states": [{"charge": 1, "net_spin_μB": 1, "structure_in_HSE06": "One C lies on a 3-fold site of N, with 3 Si at 1.79 to 1.82 Å. One O lies on a 3-fold site of N, with 3 Si at 1.78 to 1.80 Å. Those two atoms are 2.79 Å apart.", "relaxation_energy_eV": {"HSE06": 0.81, "DD-r²SCAN": 0.87, "HISS": 0.9, "r²SCAN": 0.7}, "phonon_energy_meV": {"HSE06": 71, "DD-r²SCAN": 74, "HISS": 75, "r²SCAN": 69}, "Huang_Rhys_factor": {"HSE06": 10.0, "DD-r²SCAN": 11.0, "HISS": 11.0, "r²SCAN": 8.7}}, {"charge": 0, "net_spin_μB": 0, "structure_in_HSE06": "One C lies on a 3-fold site of N, with 3 Si at 1.71 to 1.76 Å. One O lies on a 3-fold site of N, with 3 Si at 1.74 to 1.86 Å. Those two atoms are 2.78 Å apart.", "relaxation_energy_eV": {"HSE06": 0.85, "DD-r²SCAN": 0.89, "HISS": 0.92, "r²SCAN": 0.8}, "phonon_energy_meV": {"HSE06": 74, "DD-r²SCAN": 77, "HISS": 78, "r²SCAN": 74}, "Huang_Rhys_factor": {"HSE06": 10.0, "DD-r²SCAN": 11.0, "HISS": 11.0, "r²SCAN": 9.6}}], "electron_capture": {"reaction": "C_N–O_N(+1) + e⁻ → C_N–O_N(0)", "centre": "attractive", "energy_released_eV": {"HSE06": 4.56, "DD-r²SCAN": 5.11, "HISS": 4.86, "r²SCAN": 4.31}, "barrier_on_the_curves_eV": {"HSE06": "over 2.5", "DD-r²SCAN": "over 2.5", "HISS": "over 2.5", "r²SCAN": "over 2.5"}, "Marcus's_barrier_eV": {"HSE06": "over 2.5", "DD-r²SCAN": "over 2.5", "HISS": "over 2.5", "r²SCAN": "over 2.5"}, "emitted_light_eV": {"HSE06": 3.71, "DD-r²SCAN": 4.22, "HISS": 3.94, "r²SCAN": 3.51}, "its_width_at_0_K_eV": {"HSE06": 0.64, "DD-r²SCAN": 0.66, "HISS": 0.67, "r²SCAN": 0.63}, "absorbed_light_that_frees_the_carrier_eV": {"HSE06": 5.37, "DD-r²SCAN": 5.98, "HISS": 5.76}, "doubts_on_the_cross_section": "In HSE06 the capture releases over three times its relaxation energy, where one vibration gives far too little, and other routes usually take over. An attractive centre often captures much faster through its hydrogen-like states.", "direct_multiphonon_cross_section_at_300_K_cm²": {"HSE06": "under 1e-24", "DD-r²SCAN": "under 1e-24", "HISS": "under 1e-24", "r²SCAN": "under 1e-24"}, "in_HSE06": {"coupling_eV_per_u½Å": 0.0096, "coupling_taken_at": "C_N–O_N(0)", "Sommerfeld_factor_at_300_K": 14.0}}, "hole_capture": {"reaction": "C_N–O_N(0) + h⁺ → C_N–O_N(+1)", "centre": "neutral", "energy_released_eV": {"HSE06": 1.21, "DD-r²SCAN": 1.84, "HISS": 1.77, "r²SCAN": 0.68}, "barrier_rests_on_an_extended_curve_in": "DD-r²SCAN and HISS", "barrier_on_the_curves_eV": {"HSE06": 0.06, "r²SCAN": 0.0}, "Marcus's_barrier_eV": {"HSE06": 0.04, "DD-r²SCAN": 0.26, "HISS": 0.2, "r²SCAN": 0.0}, "emitted_light_eV": {"HSE06": 0.4, "DD-r²SCAN": 0.97, "HISS": 0.86}, "its_width_at_0_K_eV": {"DD-r²SCAN": 0.64, "HISS": 0.66}, "absorbed_light_that_frees_the_carrier_eV": {"HSE06": 2.06, "DD-r²SCAN": 2.73, "HISS": 2.68, "r²SCAN": 1.48}, "direct_multiphonon_cross_section_at_300_K_cm²": {"HSE06": 5.3e-15, "DD-r²SCAN": 1.7e-16, "HISS": 4.7e-16, "r²SCAN": 1.3e-14}, "its_range_among_the_hybrids_in_decades": 1.5, "in_HSE06": {"coupling_eV_per_u½Å": 0.074, "coupling_taken_at": "C_N–O_N(+1)", "Sommerfeld_factor_at_300_K": 1.0, "coefficient_at_300_K_cm³_per_s": 6.2e-08, "cross_section_cm²": {"150 K": 7.2e-15, "450 K": 4.8e-15}, "its_activation_energy_near_300_K_eV": -0.01}}, "agreement_between_methods": {"the_level_lies": {"in the gap's lower half": "HSE06, DD-r²SCAN, HISS and r²SCAN"}, "the_lower_barrier_on_the_curves_is": {"the hole's": "HSE06, DD-r²SCAN, HISS and r²SCAN"}, "the_electron's_capture_is": {"inverted": "HSE06, DD-r²SCAN, HISS and r²SCAN"}, "the_hole's_capture_is": {"inverted": "HSE06, DD-r²SCAN and HISS", "not inverted": "r²SCAN"}, "range_of_λ_among_the_hybrids_as_percent_of_its_mean": 9}, "atoms_in_HSE06": {"orbital_that_takes_the_carrier": "By Löwdin's projections at x = 0.5 and one k-point, which can make like atoms differ, it has 66% on C1 (mostly p), and 2% on the half of the atoms that is furthest from the defect.", "bonds_and_near_distances_that_change_most_Å_from_+1_to_0": ["Si1–C1 1.794 → 1.711", "Si1–O1 1.779 → 1.863", "Si4–C1 1.820 → 1.757", "Si5–C1 1.821 → 1.758", "Si2–O1 1.780 → 1.744", "N1–Si3 1.704 → 1.736"], "columns": "atom | place at x = 0, in Å from the defect's middle | move to x = 1, in Å | moments at x = 0 and 1, in μB | Bader charges likewise", "nearest_atoms": ["C1 | 0.69 1.21 0.00 | -0.03 -0.01 0.00 | 0.58 0.00 | -2.28 -2.88", "O1 | -0.69 -1.21 0.00 | 0.01 -0.02 0.00 | 0.01 0.00 | -1.73 -1.73", "Si1 | 0.97 -0.56 0.00 | 0.05 0.09 0.00 | 0.07 0.00 | 3.15 3.12", "Si2 | -0.89 -2.98 0.00 | 0.01 0.02 0.00 | 0.00 0.00 | 3.20 3.21", "Si3 | -2.10 -0.09 0.00 | 0.06 0.01 0.00 | 0.01 0.00 | 3.20 3.20", "Si4 | 0.71 2.22 -1.51 | 0.00 -0.04 0.06 | 0.06 0.00 | 3.14 3.13", "Si5 | 0.71 2.22 1.52 | 0.00 -0.04 -0.06 | 0.06 0.00 | 3.14 3.13", "N1 | -3.42 -1.16 0.00 | 0.03 0.00 0.00 | 0.00 0.00 | -2.39 -2.38"]}, "curves_in_HSE06": {"columns": "x | Q in u½Å | the cell's energy in eV above its own minimum, of C_N–O_N(+1) | of C_N–O_N(0). Brackets mark a point that the curve leaves out, as one charge's electrons are changing their state there or before it, and a dash one that wasn't obtained.", "points": ["-2.10 | -2.12 | 2.594 | 5.719", "-1.53 | -1.55 | 1.395 | 3.901", "-1.00 | -1.01 | 0.597 | 2.478", "-0.48 | -0.48 | 0.139 | 1.387", "0.00 | 0.00 | 0.000 | 0.645", "0.25 | 0.25 | 0.038 | 0.366", "0.50 | 0.51 | 0.152 | 0.164", "0.75 | 0.76 | 0.342 | 0.041", "1.00 | 1.01 | 0.604 | 0.000", "1.46 | 1.48 | 1.245 | 0.144", "1.94 | 1.96 | (1.969) | 0.606", "2.42 | 2.45 | – | 1.405", "2.92 | 2.95 | – | 2.605"]}, "host_crystal": {"primitive_cell_Å": ["0.0000 0.0000 -2.9061", "3.8027 -6.5865 0.0000", "-7.6055 0.0000 0.0000"], "supercell_matrix": [[0, 2, 1], [0, 1, -1], [-4, -1, 0]], "nearest_image_Å": 13.2, "means_over_directions_in_r²SCAN": {"optical_permittivity": 4.02, "static_permittivity": 7.75, "mean_longitudinal_optical_phonon_meV": 130}, "masses_of_one_band_and_valley_in_HSE06": {"electron": {"density_of_states": 0.71, "harmonic_mean": 0.47}, "hole": {"density_of_states": 1.0, "harmonic_mean": 0.96}}}, "notes_on_the_results": {"notes_with_values_in_HSE06_unless_they_name_another_method": ["In the search for starts this pair at +1 lay above its separated parts at every Fermi level, so there it isn't bound, and would last only while they can't move."]}, "run_times": ["HSE06 relaxation and search for lower electronic states in our DFT code, 3 runs (168 atoms): 18 to 21 s each on one H100.", "HSE06 in our DFT code: both charges' relaxations, the points of both curves, and the searches for lower electronic states (168 atoms): 119 s on one H100.", "HSE06 relaxation of the perfect supercell, and band edges in the primitive cell, in our DFT code (168 atoms): 12 s on one H200.", "HSE06 electron–phonon couplings with the band edges in our DFT code (168 atoms): 112 s on one H100.", "DD-r²SCAN in our DFT code: both charges' relaxations, the points of both curves, and the searches for lower electronic states (168 atoms): 170 s on one H100.", "DD-r²SCAN relaxation of the perfect supercell, and band edges in the primitive cell, in our DFT code (168 atoms): 16 s on one H200.", "HISS in our DFT code: both charges' relaxations, the points of both curves, and the searches for lower electronic states (168 atoms): 241 s on one H100.", "HISS relaxation of the perfect supercell, and band edges in the primitive cell, in our DFT code (168 atoms): 27 s on one H200.", "r²SCAN in our DFT code: both charges' relaxations, the points of both curves, and the searches for lower electronic states (168 atoms): 515 s on 32 vCPUs (AMD EPYC 9755).", "r²SCAN relaxation of the perfect supercell, and band edges in the primitive cell, in our DFT code (168 atoms): 9 s on 32 vCPUs (AMD EPYC)."]}